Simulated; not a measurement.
{"formula": "C4H12N2O6V2", "space_group": "P2_1/c", "property": "orbital make-up of the electronic states", "method": {"name": "r²SCAN+U+rVV10 (U = 1 eV on V), with Löwdin's projections of the states", "program": "our DFT code", "known_error": "In our tests on eleven compounds of Cr to Ni, VASP's U, which acts on other orbitals than our DFT code's, gave the d states 1 to 9 points more of the valence edge, in one made the lowest empty state another band's, and moved the d states' centre up by up to 0.4 eV and the anion's p down by up to 0.6 in the five where those were compared, while another choice of orbitals often changes a share by 10 to 60% of itself."}, "notes": ["Our DFT code projects the states on free atoms' orbitals, made orthogonal by Löwdin's method, and our own script averages over energy, so counts and shares are approximate.", "A shell's centre is the mean energy of the middle 80% of its filled states, over all its element's atoms, and its marks are the means around their 10% and 90% points. Its count includes its share of the bonds, so a formally empty shell has one too.", "What a shell has below the lowest energy that is counted, as in the 2s bands of N, O and F, is left out, so its count can be short.", "Energies are from the valence-band top, and states are counted down to −12 eV. A shell may have gaps between its marks, so its centre is a mean and needn't be a level. Weight in a distant band can pull a mark far out, and the centre too.", "The U lowers the filled states of the shell that it acts on and raises the empty ones, so these figures depend on its size.", "The shares of the highest filled and the lowest empty state are means over any states that are degenerate with them. Those within 0.3 eV can differ, since a flatter band nearby can outweigh that state.", "The rest of the states lies in shells that aren't named, such as most elements' outer s, or in no orbital, as between the atoms. Most metals' empty p shells aren't projected on, so their neighbours' counts and shares take in part of that weight.", "The remaining notes are on the crystal's structure and ground state.", "In our tests on oxides, the gap in r²SCAN with a U missed measured ones by 0.5 eV on average, and was about as often too wide as too narrow."], "values": {"filled_shells": {"N 2p": {"electrons_per_atom": 3.6, "centre_eV": -6.53, "lower_mark_eV": -9.8, "upper_mark_eV": -2.4}, "H 1s": {"electrons_per_atom": 0.6, "centre_eV": -5.22, "lower_mark_eV": -9.4, "upper_mark_eV": -2.5}, "V 3d": {"electrons_per_atom": 3.0, "centre_eV": -2.67, "lower_mark_eV": -3.8, "upper_mark_eV": -1.3}, "C 2p": {"electrons_per_atom": 2.9, "centre_eV": -4.64, "lower_mark_eV": -8.3, "upper_mark_eV": -2.3}, "O 2p": {"electrons_per_atom": 4.8, "centre_eV": -1.76, "lower_mark_eV": -3.6, "upper_mark_eV": -0.2}}, "shares_within_0.3_eV_of_the_valence_band_top_percent": {"O 2p": 94, "N 2p": 2, "C 2p": 2, "V 3d": 1, "H 1s": 1, "the rest": 2}, "shares_within_0.3_eV_of_the_conduction_band_bottom_percent": {"V 3d": 73, "O 2p": 22, "H 1s": 1, "the rest": 4}, "shares_of_the_highest_filled_state_percent": {"O 2p": 94, "N 2p": 2, "C 2p": 2, "the rest": 1}, "shares_of_the_lowest_empty_state_percent": {"V 3d": 73, "O 2p": 20, "H 1s": 1, "the rest": 6}}, "structure": {"cell": {"a": 6.004, "b": 14.129, "c": 5.482, "beta": 101.82}, "sites": [["N", "4e", 0.1425, 0.0777, 0.4595], ["H", "4e", 0.0314, 0.6543, 0.808], ["H", "4e", 0.0431, 0.1111, 0.3013], ["H", "4e", 0.125, 0.0554, 0.8323], ["H", "4e", 0.2882, 0.1178, 0.5124], ["H", "4e", 0.2913, 0.5197, 0.7527], ["H", "4e", 0.3143, 0.5486, 0.0735], ["V", "4e", 0.4186, 0.6913, 0.4831], ["C", "4e", -0.0118, 0.5808, 0.8367], ["C", "4e", 0.2012, 0.5217, 0.9058], ["O", "4e", 0.1424, 0.6739, 0.3939], ["O", "4e", 0.4484, 0.1001, 0.0958], ["O", "4e", 0.5033, 0.2062, 0.681]], "relaxed_in": "r²SCAN+U+rVV10 (U = 1 eV on V)", "starting_structure": "a measured one from the Crystallography Open Database"}, "ground_state": {"method": "r²SCAN+U+rVV10", "program": "our DFT code", "energy_above_hull_meV_per_atom": 138, "magnetic_order": "none"}, "run_times": {"this_property": ["Our DFT code, r²SCAN+U+rVV10 single point with density of states (52 atoms, 75 k-points, 440-point k-mesh for the density of states): 74 s on 16 vCPUs (AMD EPYC)."]}}